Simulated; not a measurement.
{"formula": "CaH4P2O8", "space_group": "P-1", "property": "large polarons", "method": {"name": "r²SCAN, by Fröhlich's model and Feynman's solution of it, from the band masses, the Born charges and the vibrations at Γ", "program": "dft", "known_error": "In our tests on six simple semiconductors and halides, the electrons' coupling lay within 20% of the value that follows from measurements in five (listed by Devreese, arXiv:cond-mat/0004497) and was half of it in CuCl (whose measured phonon we took from memory), and holes, edges of d or f bands and compounds of Pb, Bi or Po weren't tested."}, "notes": ["Masses are in electron masses, at the polar phonons' energy from each band edge, and α is the Fröhlich coupling. The model leaves out short-range forces, which can trap a carrier whatever its α.", "Here k is in the reciprocal vectors of the cell that is given.", "The remaining notes are on the crystal's structure and ground state.", "The gap in r²SCAN is typically 20 to 30% too narrow, by our tests."], "caution": "Some of these results are doubtful; see the notes after them.", "structure": {"cell": {"a": 5.551, "b": 7.545, "c": 8.225, "alpha": 110.09, "beta": 109.1, "gamma": 93.41}, "sites": [["Ca", "2i", 0.1872, 0.8133, 0.4177], ["H", "1a", 0, 0, 0], ["H", "1h", 0.5, 0.5, 0.5], ["H", "2i", 0.1434, 0.6242, 0.7705], ["H", "2i", 0.2384, 0.4834, 0.0087], ["H", "2i", 0.4124, 0.1766, 0.0629], ["P", "2i", 0.1725, 0.2345, 0.3116], ["P", "2i", 0.4833, 0.2429, 0.8418], ["O", "2i", 0.0346, 0.4159, 0.3218], ["O", "2i", 0.0416, 0.1023, 0.3725], ["O", "2i", 0.1623, 0.1376, 0.1111], ["O", "2i", 0.2338, 0.3194, 0.8141], ["O", "2i", 0.2784, 0.6032, 0.1227], ["O", "2i", 0.4353, 0.7887, 0.968], ["O", "2i", 0.4561, 0.3286, 0.4423], ["O", "2i", 0.4886, 0.073, 0.6814]], "relaxed_in": "r²SCAN", "starting_structure": "a calculated one from the Materials Project"}, "values": {"electron_frohlich_coupling": null, "electron_polaron_binding_meV": null, "electron_polaron_mass_m_e": null, "hole_frohlich_coupling": null, "hole_polaron_binding_meV": null, "hole_polaron_mass_m_e": null, "mean_longitudinal_polar_phonon_meV": null}, "ground_state": {"method": "r²SCAN", "program": "dft", "energy_above_hull_meV_per_atom": 0, "magnetic_order": "none"}, "notes_on_the_results": {"notes": ["A vibration at Γ is imaginary, at 662i cm⁻¹, so the crystal would distort. That vibration's kinetic energy is 69% H, 18% P and 13% O.", "ε∞ is 2.52. What follows is for the undistorted crystal, and leaves out any vibration that stays imaginary with the long wave's own field. By the others, 1/ε∞ − 1/ε₀, as a mean over directions, is 0.432, which is over 1/ε∞, as it can be only in an unstable crystal. The longitudinal polar modes that screen most lie between 22 and 160 meV. One mean stands for them only roughly. Of all this, only ε∞ counts as a value.", "Electrons, at Γ: the conductivity mass is 0.52, and α uses ⟨√m⟩² = 0.52. Summed over the polar modes, α is 4.87, and with a mean phonon of 64 meV the length √(ħ/2mω) is 10.8 Å. The polaron is bound by 334 meV, and its mass is 1.9. None of these numbers for the electrons counts as a value, since the crystal would distort.", "Holes, at the zone-boundary point k = (0, 0, 0.5): the conductivity mass is 5.5, and α uses ⟨√m⟩² = 7.5. Summed over the polar modes, α is 17.12, and with a mean phonon of 63 meV the length √(ħ/2mω) is 2.8 Å. The polaron is bound by 2150 meV, and its mass is 54000. With the band's anisotropy, the coupling is taken to add to the polaron's mass as α = 27.01 would in a round band. By direction and band, the masses run from about 2.1 to 36 or more, so one mass stands for them only roughly. The polaron's binding and mass are unsure, since so strongly coupled a carrier may well trap itself and hop, which a large polaron's model doesn't describe. Another valley at the zone-boundary point k = (0.5, −0.5, 0), 0.07 eV further from the gap, is left out. None of these numbers for the holes counts as a value, since the crystal would distort.", "The remaining notes are on the crystal's structure and ground state.", "Learned potentials relaxed some other structures of this formula and put them higher, and DFT didn't calculate them, so one may still be lower."]}, "run_times": {"this_property": ["r²SCAN DFPT Γ-point phonons, permittivity and Born charges with their ground state (30 atoms, 36 k-points, further k-points of its own for the field's response): 58 s on 16 vCPUs (AMD EPYC).", "r²SCAN single point with band energies, 5 runs (30 atoms, 36 k-points): from 8 s (bands at 7 k-points) to 17 s (bands at 189 k-points) on 16 vCPUs (AMD EPYC), summing to 60 s.", "Together these used 31 vCPU-minutes."]}}